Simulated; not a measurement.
{"formula": "Hg2SnSiAs4", "space_group": "I-4", "property": "Seebeck coefficient against doping and temperature", "of": {"carriers": "holes"}, "method": {"name": "Boltzmann equation at a constant relaxation time, on HSE06's bands with spin–orbit coupling, as our own script fitted them to its levels and r²SCAN's", "program": "The DFT code and BoltzTraP2 26.3.1", "known_error": "In our tests on five undoped semimetals at 300 K, it had the wrong sign in two, and missed the measured coefficients by 8 to 79 μV/K, while it gave another, Fe₂VAl, a false gap of about 1 eV. In later tests with the DFT code on ScAs and WSi₂, whose bands overlap by over 1 eV, it had the right signs, and missed their small coefficients by up to 7 μV/K. In our tests on 16 doped crystals with gaps under 1 eV in r²SCAN, it missed 66 measured coefficients by 20 μV/K in the median, and nine in ten by under 70."}, "notes": ["BoltzTraP2 interpolated the bands from 446 k-points that symmetry leaves distinct, and misses further points near the edges by about 3 meV.", "The undoped values hang on the gap, and the coefficient above all on the assumption that electrons and holes have the same relaxation time.", "Each mass is that of one parabolic band with as many holes and the same conductivity or Seebeck coefficient. Those are of the holes alone, and count the undoped crystal's own among them.", "The values without an axis are for grains of all orientations side by side.", "While one sign of carrier conducts, the coefficient depends on how the relaxation time changes with energy, and not on its length. The second set of values has scattering in proportion to the density of states, which in doped crystals missed measurements by more, nearly always falling short, and sometimes had the wrong sign.", "Doping only moves the Fermi level in the static crystal's bands, which is crude at 10²¹ per cm³. Phonon drag and polarons are left out, and whether the crystal can be so doped or so heated isn't calculated."], "caution": "Some of these results are doubtful; see the notes after them.", "values": {"seebeck_coefficient_microvolt_per_K": null}, "structure": {"cell": {"a": 5.995, "c": 11.52}, "sites": [["Hg", "2a", 0, 0, 0], ["Hg", "2c", 0, 0.5, 0.25], ["Sn", "2b", 0, 0, 0.5], ["Si", "2d", 0, 0.5, 0.75], ["As", "8g", 0.2289, 0.2697, 0.6332]], "relaxed_in": "r²SCAN+rVV10", "starting_structure": "a calculated one from the Open Quantum Materials Database"}, "ground_state": {"method": "r²SCAN+rVV10", "program": "dft", "energy_above_hull_meV_per_atom": 31, "magnetic_order": "none"}, "notes_on_the_results": {"notes": ["The fit to HSE06's levels misses by more than our check allows. So the figures are only a guide, and aren't counted as this crystal's values.", "The bands are r²SCAN's, corrected by a fit to HSE06's own levels at 65 k-points. Near the edges the fit misses a point that is left out of it by about 48 meV, on average.", "The bands have a gap of 0.02 eV, against a gap of 0.02 eV in r²SCAN with spin–orbit coupling. A narrow gap or an overlap can change much with the method, and these results with it. HSE06 was made self-consistent on a thin k-mesh, which can widen a narrow gap by about 0.05 eV.", "Within 0.3 eV of their top, the valence bands have maxima at a point near k = (0.04, 0.01, 0) (one valley, in one spin–orbit branch), at a point near k = (0.03, 0.03, 0) (4 valleys, in one spin–orbit branch, 0.02 eV lower), at a point near k = (0.01, 0.04, 0) (one valley, in one spin–orbit branch, 0.28 eV lower) and at a point near k = (0.03, 0.03, 0) (4 valleys, in one spin–orbit branch, 0.30 eV lower). Here k is in the reciprocal axes of the conventional cell. Near the valence band's top the fit misses one of HSE06's own levels by 234 meV, so a valley there may be only the fit's, and the holes' masses and coefficients may be well off. Valleys with a barrier of under 15 meV between them count as one. Where the coupling parts the spins, a valley that is named for a point may lie beside it.", "If the real crystal has a gap, even HSE06 may leave it too narrow or closed, since the structure was relaxed without one, which can move the bonds that set it.", "The undoped crystal's own electrons and holes change the coefficient by 10 μV/K or more up to 10¹⁹ per cm³ at 300 K, up to 10¹⁹ at 600 K and up to 10²⁰ at 900 K, and the second set's often at heavier doping and lower temperature too. Those values, of which some even have their sign reversed, hang on the gap, and on giving electrons and holes the same relaxation time.", "The highest power factor is sought among the dopings of 10¹⁷ to 10²¹ per cm³ that give the coefficient the carriers' own sign, and leave the Fermi level within 0.5 eV of the gap. At 300 K its coefficient is under 100 μV/K in size, so the carriers' own conduction of heat would leave a poor thermoelectric.", "The remaining notes are on the crystal's structure and ground state.", "The ground state's bands, in r²SCAN+rVV10, touch or overlap only slightly, and that functional can close a real gap."]}, "run_times": {"this_property": ["r²SCAN single point (8 atoms, 4×4×4 k-mesh): 13 s on 4 vCPUs (Intel Xeon Platinum 8488C).", "r²SCAN single point (8 atoms, 200 k-points): 16 s on 4 vCPUs (AMD EPYC).", "r²SCAN single point with band energies, 4 runs (8 atoms, 128 k-points): from 16 s (bands at 18 k-points) to 37 s (bands at 97 k-points) on 4 vCPUs (AMD EPYC), summing to 94 s.", "r²SCAN single point with band energies (8 atoms, 128 k-points, bands at 543 k-points): 25 s on 16 vCPUs (AMD EPYC).", "r²SCAN+SOC single point with band energies, 8 runs (8 atoms, 5×5×5 k-mesh): from 8 s (bands at 5 k-points) to 40 s (bands at 107 k-points) on 16 vCPUs (AMD EPYC), summing to 3.2 min.", "Gaussian-process model of a hybrid's correction to the bands, 5 runs: 1 to 2 s each on 4 vCPUs (Intel Xeon), summing to 8 s.", "HSE06+SOC single point with band energies, 4 runs (8 atoms, 16 k-points, light settings): from 1.7 min to 2.3 min (both of those: bands at 14 k-points) on 16 vCPUs (AMD EPYC), summing to 8.5 min.", "BoltzTraP2, band interpolation and Boltzmann transport (8 atoms, 8 bands, 446 irreducible k-points): 13 s on 4 vCPUs (Intel Xeon).", "BoltzTraP2, band interpolation and search for valleys (8 atoms, 8 bands, 446 irreducible k-points): 12 s on 4 vCPUs (Intel Xeon).", "Together these used 3.4 vCPU-hours."]}}